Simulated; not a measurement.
{"material": "amorphous B₀.₅Si₀.₅O₀.₃₉N₀.₉₁ on InGaAs₂", "family": "amorphous insulators on silicon, germanium and other cubic channels", "design": {"channel": "InGaAs2", "host": "Si", "guest": "B", "share": 0.5, "nitrogen": 0.7}, "what": "one cell of amorphous B₀.₅Si₀.₅O₀.₃₉N₀.₉₁", "formula": "B30N54O24Si30", "method": "Quenched from the melt with the learned potential PET-MAD, which also gave the vibrations, and relaxed with its cell in r²SCAN (our DFT code). The gap with vibrations is from one snapshot, so its difference from the gap at rest is noisy. A gap is at Γ. It passes over one filled level for every 20 anions, and up to as many empty ones that are spread over fewer than ten atoms. The optical permittivity is from r²SCAN in VASP.", "check_against_measurements": {"summary": "This method failed its check, against internal photoemission from one group on 12 channels and photoemission from seven groups on silicon. Between channels, a change in the insulator's conduction edge over the channel's valence edge was 0.68 eV off (root mean square), where 0.5 was allowed and predicting no change gives 0.70. A change of insulator was 0.69 eV off for electrons, against 0.64, and 0.87 for holes, against 0.92. Without silica, both were about twice as far off as predicting no change. Against internal photoemission, the conduction edges of insulators other than silica lay 0.5 eV too low on silicon, on average, and 0.5 eV too high on germanium. Barriers for holes were 0.7 eV too high on average, and Al₂O₃'s and HfO₂'s on silicon 0.9 to 2.3 eV too high. Nine of the alloy channels weren't compared, SiGe among them. The channel's gap, which the barrier for electrons subtracts, is unchecked, as are the density, the permittivity and the bonds.", "properties": {}}, "caveats": ["By our own rule, a cell is partly crystallised if its cations' strongest Bragg peak is over half a perfect crystal's. Glassy ones have 0.15 to 0.4 of it, and some lie between.", "The hybrid's gaps of these glasses can miss those of real films by about 2 eV either way. Silica's is 9.9 eV against a measured 8.9 (Afanas'ev and Stesmans, 2000)."], "quench_ps": 13.8, "partly_crystallised": false, "density_g_cm3": 2.243, "optical_permittivity_zz": 2.884, "gap_ev": {"r2scan": 3.882, "hse06": 4.748, "dielectric_dependent_pbe0": 6.374, "dielectric_dependent_pbe0_with_vibrations": 6.132}, "cations": {"B": {"anions_around": 3.0, "median_bond_angstrom": 1.442}, "Si": {"anions_around": 3.933, "median_bond_angstrom": 1.715}}, "largest_force_left_ev_angstrom": 0.055, "structure_from_learned_potential": {"lattice_angstrom": [[11.968, 0.0, 0.0], [0.0, 11.968, 0.0], [0.0, 0.0, 11.968]], "sites_fractional": [["N", 0.6237, 0.9592, 0.562], ["B", 0.4856, 0.2804, 0.1384], ["Si", 0.9521, 0.7027, 0.2715], ["B", 0.2074, 0.8423, 0.701], ["N", 0.3473, 0.5868, 0.7591], ["O", 0.1474, 0.9927, 0.0658], ["B", 0.4535, 0.3101, 0.8208], ["B", 0.8771, 0.1563, 0.5248], ["N", 0.5132, 0.1675, 0.0791], ["Si", 0.5508, 0.6452, 0.6192], ["N", 0.0716, 0.1678, 0.1977], ["N", 0.7909, 0.095, 0.6], ["Si", 0.0341, 0.0564, 0.1099], ["B", 0.3316, 0.6735, 0.6792], ["N", 0.6512, 0.754, 0.6134], ["Si", 0.802, 0.0395, 0.7364], ["N", 0.1108, 0.9143, 0.7022], ["Si", 0.0058, 0.0998, 0.3179], ["O", 0.7798, 0.0027, 0.2613], ["B", 0.6316, 0.4997, 0.4344], ["O", 0.4535, 0.261, 0.254], ["N", 0.3407, 0.0824, 0.3917], ["N", 0.7473, 0.3917, 0.6854], ["B", 0.6868, 0.6941, 0.5121], ["N", 0.5515, 0.532, 0.7105], ["Si", 0.2234, 0.1358, 0.4453], ["N", 0.6945, 0.9377, 0.7484], ["B", 0.7837, 0.0721, 0.3553], ["Si", 0.8838, 0.4412, 0.9592], ["B", 0.5416, 0.3189, 0.4892], ["Si", 0.1457, 0.6019, 0.4362], ["Si", 0.6074, 0.956, 0.4193], ["N", 0.0941, 0.0837, 0.4276], ["N", 0.138, 0.3678, 0.153], ["N", 0.0222, 0.3315, 0.4146], ["N", 0.8553, 0.4625, 0.467], ["N", 0.0143, 0.6521, 0.3993], ["N", 0.397, 0.359, 0.0829], ["N", 0.9299, 0.8166, 0.6723], ["Si", 0.7418, 0.6048, 0.2825], ["B", 0.581, 0.7545, 0.3342], ["O", 0.5049, 0.8971, 0.8059], ["N", 0.014, 0.5008, 0.9653], ["Si", 0.148, 0.357, 0.381], ["Si", 0.1341, 0.6902, 0.0901], ["Si", 0.7592, 0.3831, 0.545], ["O", 0.3533, 0.7882, 0.9122], ["B", 0.9919, 0.9086, 0.7115], ["B", 0.7792, 0.7951, 0.3693], ["N", 0.8709, 0.8248, 0.3005], ["O", 0.189, 0.1519, 0.5791], ["Si", 0.4667, 0.1149, 0.9565], ["B", 0.1473, 0.6329, 0.6782], ["N", 0.9111, 0.6047, 0.616], ["O", 0.8968, 0.308, 0.974], ["N", 0.2492, 0.2653, 0.3812], ["B", 0.8523, 0.4119, 0.7379], ["B", 0.3866, 0.9741, 0.4043], ["B", 0.9879, 0.2549, 0.6875], ["N", 0.2881, 0.9221, 0.7497], ["B", 0.8745, 0.9367, 0.2535], ["Si", 0.3134, 0.5079, 0.8793], ["B", 0.5959, 0.9669, 0.8142], ["O", 0.8508, 0.4753, 0.8319], ["B", 0.6987, 0.0549, 0.5391], ["O", 0.4728, 0.7397, 0.3725], ["N", 0.1542, 0.0583, 0.8567], ["N", 0.6281, 0.6854, 0.2464], ["B", 0.9187, 0.7143, 0.6514], ["N", 0.886, 0.1135, 0.3995], ["N", 0.663, 0.8332, 0.3767], ["B", 0.6873, 0.1163, 0.9153], ["O", 0.6757, 0.4956, 0.3303], ["N", 0.6279, 0.3919, 0.4932], ["B", 0.0618, 0.592, 0.8915], ["B", 0.1581, 0.4709, 0.218], ["O", 0.4726, 0.7478, 0.0955], ["Si", 0.0151, 0.0897, 0.8504], ["B", 0.6259, 0.2131, 0.0778], ["N", 0.1282, 0.5579, 0.5787], ["N", 0.7855, 0.6885, 0.4332], ["N", 0.2212, 0.2013, 0.0473], ["Si", 0.3791, 0.9083, 0.8563], ["N", 0.4556, 0.2569, 0.482], ["N", 0.2231, 0.4075, 0.935], ["N", 0.2218, 0.7269, 0.6772], ["N", 0.9384, 0.0013, 0.7669], ["Si", 0.016, 0.5094, 0.6617], ["O", 0.7846, 0.4769, 0.0433], ["Si", 0.8477, 0.1818, 0.9669], ["O", 0.4214, 0.5676, 0.2057], ["N", 0.6828, 0.0765, 0.4194], ["N", 0.9835, 0.1778, 0.5916], ["O", 0.2557, 0.6821, 0.4294], ["Si", 0.3112, 0.2982, 0.9865], ["B", 0.1468, 0.241, 0.1404], ["N", 0.6137, 0.599, 0.4979], ["N", 0.416, 0.6957, 0.5943], ["Si", 0.8983, 0.5995, 0.4709], ["Si", 0.6252, 0.4114, 0.7623], ["Si", 0.3706, 0.7514, 0.4634], ["O", 0.8361, 0.2791, 0.4968], ["N", 0.7193, 0.1599, 0.0247], ["O", 0.4896, 0.9599, 0.3573], ["Si", 0.1257, 0.4437, 0.0308], ["Si", 0.5312, 0.6406, 0.1569], ["O", 0.337, 0.8847, 0.4606], ["O", 0.1547, 0.5535, 0.1288], ["N", 0.5836, 0.0636, 0.8866], ["N", 0.3985, 0.2296, 0.8907], ["O", 0.546, 0.2986, 0.7503], ["N", 0.9761, 0.9906, 0.2213], ["Si", 0.3919, 0.2207, 0.3634], ["N", 0.9638, 0.0983, 0.9884], ["Si", 0.4252, 0.495, 0.0876], ["Si", 0.6532, 0.4345, 0.0329], ["N", 0.4159, 0.4234, 0.828], ["B", 0.0795, 0.1333, 0.5412], ["B", 0.6565, 0.8779, 0.6433], ["O", 0.2503, 0.7538, 0.1023], ["N", 0.7824, 0.1343, 0.8431], ["N", 0.8666, 0.6006, 0.2319], ["Si", 0.3594, 0.7204, 0.0261], ["N", 0.3483, 0.58, 0.9963], ["N", 0.3604, 0.0154, 0.9537], ["B", 0.4436, 0.5138, 0.7554], ["O", 0.1063, 0.679, 0.9553], ["B", 0.9176, 0.36, 0.4482], ["N", 0.1732, 0.4906, 0.3351], ["B", 0.185, 0.9827, 0.7704], ["N", 0.0783, 0.5844, 0.7713], ["N", 0.5637, 0.5392, 0.063], ["N", 0.9595, 0.38, 0.6823], ["O", 0.6486, 0.4133, 0.8952], ["O", 0.0096, 0.217, 0.7924], ["N", 0.6131, 0.3257, 0.1165], ["O", 0.0449, 0.7369, 0.1771], ["Si", 0.2272, 0.0663, 0.9826]]}, "structure_after_r2scan": {"lattice_angstrom": [[12.264, 0.02, 0.214], [0.02, 11.965, 0.075], [0.214, 0.075, 11.642]], "sites_fractional": [["N", 0.6294, 0.9581, 0.5646], ["B", 0.4792, 0.2802, 0.1413], ["Si", 0.9538, 0.7074, 0.2654], ["B", 0.2057, 0.8366, 0.701], ["N", 0.347, 0.5836, 0.7551], ["O", 0.1488, 0.9933, 0.0643], ["B", 0.4569, 0.3112, 0.8189], ["B", 0.8776, 0.1554, 0.5257], ["N", 0.5073, 0.1669, 0.0823], ["Si", 0.5476, 0.6474, 0.6145], ["N", 0.0743, 0.166, 0.1998], ["N", 0.7926, 0.0922, 0.6024], ["Si", 0.0372, 0.0556, 0.1115], ["B", 0.3303, 0.6713, 0.6749], ["N", 0.6485, 0.7523, 0.6144], ["Si", 0.8047, 0.0332, 0.7403], ["N", 0.1102, 0.9074, 0.7053], ["Si", 0.0114, 0.0973, 0.3222], ["O", 0.7905, 0.0074, 0.2552], ["B", 0.6358, 0.5017, 0.4277], ["O", 0.4468, 0.263, 0.2607], ["N", 0.3434, 0.0882, 0.4083], ["N", 0.7478, 0.396, 0.6843], ["B", 0.6883, 0.6924, 0.512], ["N", 0.551, 0.5348, 0.7097], ["Si", 0.2213, 0.1344, 0.4563], ["N", 0.6969, 0.933, 0.7535], ["B", 0.7916, 0.0739, 0.353], ["Si", 0.8794, 0.4369, 0.9654], ["B", 0.5425, 0.3256, 0.4925], ["Si", 0.1467, 0.606, 0.4302], ["Si", 0.6126, 0.9593, 0.4188], ["N", 0.0969, 0.0811, 0.4329], ["N", 0.1393, 0.3663, 0.1561], ["N", 0.0229, 0.3318, 0.4131], ["N", 0.8565, 0.4639, 0.4605], ["N", 0.0151, 0.6523, 0.392], ["N", 0.3932, 0.3591, 0.0845], ["N", 0.9322, 0.8157, 0.671], ["Si", 0.7443, 0.6077, 0.2658], ["B", 0.5846, 0.7585, 0.3281], ["O", 0.5024, 0.9116, 0.7905], ["N", 0.0091, 0.4944, 0.9693], ["Si", 0.1483, 0.3595, 0.3897], ["Si", 0.1364, 0.6903, 0.0856], ["Si", 0.7601, 0.3834, 0.5398], ["O", 0.367, 0.7878, 0.9052], ["B", 0.9936, 0.9052, 0.7133], ["B", 0.7783, 0.7954, 0.3656], ["N", 0.8711, 0.8257, 0.2964], ["O", 0.179, 0.1459, 0.5927], ["Si", 0.4654, 0.1145, 0.9571], ["B", 0.1459, 0.6293, 0.6761], ["N", 0.9106, 0.604, 0.6154], ["O", 0.8874, 0.303, 0.9818], ["N", 0.248, 0.2675, 0.3965], ["B", 0.8496, 0.4137, 0.7377], ["B", 0.3907, 0.9799, 0.4124], ["B", 0.9833, 0.2552, 0.688], ["N", 0.2837, 0.9178, 0.747], ["B", 0.8808, 0.9381, 0.2528], ["Si", 0.3147, 0.5068, 0.8801], ["B", 0.5964, 0.9702, 0.8122], ["O", 0.8491, 0.474, 0.8355], ["B", 0.7038, 0.0533, 0.5407], ["O", 0.4755, 0.7464, 0.3634], ["N", 0.1522, 0.0598, 0.8522], ["N", 0.6291, 0.6855, 0.2389], ["B", 0.9207, 0.7131, 0.6517], ["N", 0.8905, 0.1113, 0.4011], ["N", 0.6646, 0.8361, 0.3688], ["B", 0.686, 0.1115, 0.9231], ["O", 0.6852, 0.4972, 0.3215], ["N", 0.6322, 0.3924, 0.4886], ["B", 0.0569, 0.5865, 0.8922], ["B", 0.1585, 0.4698, 0.2185], ["O", 0.4675, 0.7457, 0.0979], ["Si", 0.0145, 0.0884, 0.8506], ["B", 0.6188, 0.2102, 0.0835], ["N", 0.1274, 0.5579, 0.5742], ["N", 0.7873, 0.6921, 0.4351], ["N", 0.2218, 0.2015, 0.0449], ["Si", 0.3794, 0.9116, 0.8477], ["N", 0.4525, 0.2724, 0.4932], ["N", 0.2228, 0.4086, 0.9335], ["N", 0.2214, 0.7215, 0.6754], ["N", 0.9396, 0.9979, 0.7691], ["Si", 0.0135, 0.509, 0.6592], ["O", 0.7772, 0.4738, 0.0499], ["Si", 0.8426, 0.1751, 0.9752], ["O", 0.4216, 0.5643, 0.2134], ["N", 0.6905, 0.0776, 0.4178], ["N", 0.9784, 0.1766, 0.5935], ["O", 0.2564, 0.6863, 0.4219], ["Si", 0.3119, 0.2995, 0.9858], ["B", 0.148, 0.2402, 0.1419], ["N", 0.614, 0.6012, 0.4909], ["N", 0.415, 0.6961, 0.5874], ["Si", 0.898, 0.6009, 0.4668], ["Si", 0.6251, 0.4152, 0.7605], ["Si", 0.3703, 0.7532, 0.4555], ["O", 0.8373, 0.279, 0.4948], ["N", 0.7135, 0.1555, 0.0347], ["O", 0.4945, 0.9702, 0.3673], ["Si", 0.122, 0.441, 0.0308], ["Si", 0.5278, 0.6392, 0.1593], ["O", 0.3372, 0.8861, 0.4575], ["O", 0.1505, 0.5536, 0.1276], ["N", 0.5846, 0.0626, 0.8907], ["N", 0.4011, 0.2298, 0.8893], ["O", 0.55, 0.3018, 0.7473], ["N", 0.9842, 0.9872, 0.2273], ["Si", 0.3886, 0.2277, 0.3781], ["N", 0.961, 0.0953, 0.9933], ["Si", 0.4239, 0.4942, 0.0906], ["Si", 0.6487, 0.4331, 0.0358], ["N", 0.4173, 0.4227, 0.8283], ["B", 0.0744, 0.1281, 0.5491], ["B", 0.6583, 0.8753, 0.6467], ["O", 0.2493, 0.7538, 0.0954], ["N", 0.7826, 0.1262, 0.8504], ["N", 0.87, 0.6089, 0.2215], ["Si", 0.3617, 0.7195, 0.0232], ["N", 0.3497, 0.5793, 0.9978], ["N", 0.358, 0.0175, 0.948], ["B", 0.4444, 0.514, 0.7538], ["O", 0.1063, 0.6721, 0.9514], ["B", 0.9196, 0.3616, 0.4454], ["N", 0.1766, 0.4911, 0.3356], ["B", 0.1826, 0.9789, 0.7685], ["N", 0.0736, 0.5808, 0.7697], ["N", 0.5598, 0.5382, 0.0623], ["N", 0.9554, 0.3799, 0.6803], ["O", 0.6477, 0.4132, 0.8956], ["O", 0.0061, 0.2174, 0.7952], ["N", 0.6047, 0.3236, 0.1196], ["O", 0.0472, 0.7446, 0.1696], ["Si", 0.2267, 0.0685, 0.9768]]}, "run_times": ["r²SCAN and HSE06 on the channel's crystal in our DFT code (8 atoms): 279 s on 16 vCPUs (AMD EPYC).", "melt, quench and vibrations of the glass with PET-MAD, 6 runs (138 atoms): 3,521 to 3,657 s each on 4 vCPUs (AMD EPYC).", "r²SCAN relaxation of the glass in our DFT code, with no result, 2 runs: 239 to 408 s each on 16 vCPUs (AMD EPYC, Intel Xeon).", "r²SCAN relaxation of the glass in our DFT code, 4 runs (138 atoms): 131 to 384 s each on 16 vCPUs (AMD EPYC, Intel Xeon).", "levels of the glass in our DFT code, once with HSE06 and twice with dielectric-dependent PBE0, 4 runs (138 atoms): 196 to 480 s each on 16 vCPUs (AMD EPYC, Intel Xeon).", "melt and quench of the insulator on the channel with PET-MAD, 10 runs (290 atoms): 763 to 4,277 s each on 16 vCPUs (AMD EPYC, Intel Xeon).", "r²SCAN relaxation of the stack in our DFT code, 10 runs (290 atoms): 291 to 980 s each on 16 vCPUs (AMD EPYC, Intel Xeon)."]}